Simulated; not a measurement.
{"material": "amorphous SiO₂/largely crystalline HfO₂ with an oxide layer of 75% Gd and 25% Dy", "family": "dipole layers between amorphous silica and largely crystalline hafnia", "design": {"dopant": "Dy", "codopant": "Gd", "share": 75}, "added_cations_1e14_per_cm2": {"Dy": 1.81, "Gd": 5.44}, "method": "Learned potentials made this structure. NEP89 quenched the two films, and PET-MAD relaxed them, and then, with every mass set to 25 u, melted the middle of the stack at 5000 K, held it at 3200 K for 4.5 ps, cooled it to 1400 K in 9 ps and then to 100 K, and relaxed it. r²SCAN in VASP at 420 eV (PAW, Γ point, dipole correction) then relaxed it for up to 12 steps, towards 0.12 eV/Å. Atoms tagged 0 stayed where the potentials put them, and those tagged 2 moved as one body. A threshold shift is the vacuum step of a blank, which is the same stack with a layer of HfO₂, less this stack's. The learned potential is poor for open 4f shells, so it melted Y in place of Dy, and only the DFT relaxation tells the two apart. There Dy is trivalent, with its 4f electrons held in the core, so their levels are left out of the gap. The learned potential is poor for open 4f shells, so it melted Y in place of Gd, and only the DFT relaxation tells the two apart. There Gd is trivalent, with its 4f electrons held in the core, so their levels are left out of the gap. Our DFT code has no PAW file of Eu, Gd or Yb with 4f in the core, so VASP calculated these cells. The undoped ones are our DFT code's.", "check_against_measurements": "This method missed its check: for six elements, differences between mean shifts were 0.32 V off, where 0.25 was allowed and predicting no change gives 0.44. That supports a large change's direction, and not its size. The other quantities are unchecked. Measured with Dy alone, in other stacks: about −0.25 V from a 1 nm cap, of which an unknown share reached the interface (Van Elshocht et al., Journal of Vacuum Science and Technology B 27, 209, 2009). Measured with Gd alone, in other stacks: about −0.35 V from a cap of unknown dose, though +0.11 V without the gate's silicon overlayer (Caraveo-Frescas et al., Applied Physics Letters, 2012).", "limits": "There is no silicon channel, gate metal or fixed charge, and the layer was put at the interface by hand. The potentials have no explicit long-range electrostatics. PET-MAD's energies favour large dipoles more than r²SCAN's do, so it probably exaggerates differences between layers. The slab's free faces can set its gap. The melt's height is fixed by an assumed volume for each oxide, which the added thickness mostly repeats.", "note": "This is one small glass. Its step scatters from glass to glass by 0.6 to 1.2 V, depending on the layer, so only the mean of many is a prediction. A state's shares are of its weight inside VASP's PAW spheres, and another division would give other shares.", "caution": "Some of these results are doubtful; see the notes after them.", "zero_of_the_shifts": "The blank only adds HfO₂ to HfO₂, which should shift nothing, yet its vacuum step lies 0.26 ± 0.05 V from that of the stack with no layer, for an unknown cause. So the zero of these shifts is unsure by about that much, and those from the blank were mostly more negative than the measured ones.", "threshold_shift_of_all_cells_V": {"mean": -0.475, "standard_error": 0.069, "cells": 128, "mean_from_the_stack_with_no_layer": -0.21}, "r2SCAN": {"vacuum_step_hafnia_less_silica_eV": -1.746, "slab_gap_eV": 4.027, "highest_filled_state_shares": {"Si": 0.0, "O": 0.88, "Hf": 0.05, "Gd": 0.02, "Dy": 0.05}, "lowest_empty_state_shares": {"Si": 0.0, "O": 0.14, "Hf": 0.86, "Gd": 0.0, "Dy": 0.0}, "threshold_shift_V": 0.238, "largest_force_left_eV_per_angstrom": 0.389, "dopants": {"Dy": {"effective_coordination_number": 5.5, "oxygen_bond_angstrom": 2.268, "share_of_its_oxygens_on_Si": 0.54, "share_of_its_oxygens_on_Hf": 0.54}, "Gd": {"effective_coordination_number": 5.22, "oxygen_bond_angstrom": 2.282, "share_of_its_oxygens_on_Si": 0.58, "share_of_its_oxygens_on_Hf": 0.46}}, "Si_O_Si_bridges": 40, "oxygens_on_one_Si": 16, "O_O_bonds": 0}, "structure_from_the_learned_potentials": {"cell_angstrom": [10.5, 10.5, 29.0], "elements": "Si O O O O O O Si O Si O O Si O Si Si O O O O O O O Si O Si Si Si O Si O O Si O Si O O O Si Si O O O O O O Si Si O O O O O O Si Si O O O O O Si Si O O O O Si O Si O Si O Hf Hf O Hf Hf Hf O O Hf Hf O O Hf Hf O Hf O O O O O O O Hf O Hf Hf O O O Hf O O O O O O Hf O O Hf O O O Hf O O O Hf O O O Hf O Hf O O O O O O O Hf Hf O Hf Hf O O O O O Gd Dy O O Gd Gd O O Gd Dy O O Gd Gd O O O O O", "tags": "00010101010100010110011010101001110000010110100111100011001011001011111012222121222122121121212221111221221122111111122222211221112121211221211111111111111111111111", "positions_angstrom": [[4.192, 7.309, 6.367], [10.113, 2.678, 7.043], [5.676, 0.878, 5.245], [4.325, 5.551, 12.436], [7.445, 2.252, 6.751], [9.31, 6.59, 11.724], [2.158, 2.069, 6.522], [8.559, 9.98, 12.804], [2.629, 6.923, 6.14], [1.707, 1.458, 13.092], [1.363, 6.406, 8.468], [2.634, 4.946, 10.508], [7.486, 5.762, 8.702], [6.693, 7.176, 8.589], [5.198, 10.013, 6.064], [8.024, 0.392, 9.816], [8.448, 8.192, 6.501], [7.813, 5.151, 10.15], [5.89, 7.511, 14.596], [10.499, 6.681, 6.1], [5.989, 3.708, 5.378], [4.236, 0.991, 10.942], [10.495, 4.82, 10.225], [3.377, 1.341, 7.318], [10.34, 6.371, 14.17], [1.363, 6.176, 6.84], [10.164, 7.291, 12.896], [5.959, 2.256, 6.128], [1.211, 4.203, 16.545], [1.162, 3.162, 7.204], [6.44, 9.789, 7.086], [7.564, 9.359, 15.829], [1.407, 4.913, 9.46], [9.455, 8.72, 13.259], [8.837, 1.728, 7.348], [5.156, 6.067, 6.008], [8.263, 9.516, 8.904], [6.666, 4.734, 7.748], [5.213, 7.354, 9.206], [2.455, 5.295, 16.507], [4.788, 8.552, 5.461], [7.032, 9.387, 13.138], [4.906, 5.895, 9.828], [4.737, 2.256, 7.228], [6.54, 1.042, 10.166], [1.644, 3.34, 8.759], [6.424, 5.077, 6.154], [5.538, 2.023, 11.07], [1.123, 7.774, 12.266], [3.346, 8.804, 13.003], [2.444, 7.455, 18.887], [8.926, 6.031, 8.018], [8.643, 1.626, 8.956], [3.774, 10.405, 6.734], [1.928, 9.171, 12.264], [6.44, 9.059, 14.732], [4.245, 7.67, 7.965], [7.83, 5.786, 5.653], [5.196, 8.467, 10.366], [1.404, 4.589, 6.517], [3.282, 4.899, 17.88], [9.141, 5.084, 11.108], [8.938, 6.659, 6.508], [8.978, 0.225, 6.736], [0.621, 2.355, 13.832], [2.813, 1.052, 8.815], [8.869, 3.986, 12.229], [2.693, 0.845, 10.404], [1.18, 10.355, 13.078], [4.214, 4.967, 10.946], [8.883, 0.684, 13.796], [8.029, 9.513, 7.294], [4.394, 1.593, 19.74], [9.606, 1.495, 23.328], [4.358, 9.328, 22.227], [0.86, 7.889, 23.751], [6.107, 1.493, 23.328], [0.575, 3.03, 18.177], [9.606, 6.744, 23.327], [4.321, 9.62, 20.104], [2.608, 8.212, 21.934], [7.856, 9.331, 22.23], [2.608, 6.741, 23.324], [4.431, 4.276, 20.04], [0.854, 5.449, 23.694], [0.857, 4.078, 22.225], [9.437, 5.564, 19.65], [7.852, 5.451, 23.7], [2.551, 0.654, 19.664], [0.851, 9.522, 19.944], [7.858, 2.643, 23.754], [8.219, 7.003, 16.664], [6.108, 2.964, 21.939], [2.704, 9.984, 18.065], [7.858, 7.893, 23.755], [4.357, 7.89, 23.753], [7.856, 4.081, 22.228], [0.904, 4.577, 19.88], [7.695, 8.288, 18.12], [6.175, 0.504, 19.565], [9.453, 9.521, 17.96], [2.607, 2.961, 21.933], [4.355, 2.64, 23.753], [4.321, 8.348, 18.41], [7.852, 0.202, 23.703], [9.595, 0.242, 21.743], [7.831, 9.579, 20.098], [6.203, 4.338, 17.781], [0.86, 2.64, 23.752], [2.603, 0.237, 21.742], [2.868, 5.693, 19.707], [7.782, 4.387, 20.157], [5.926, 7.01, 17.884], [4.408, 2.913, 18.14], [1.64, 6.704, 16.459], [2.333, 9.785, 10.79], [8.252, 4.428, 15.665], [0.858, 9.328, 22.226], [9.606, 8.216, 21.939], [6.102, 0.241, 21.743], [0.854, 0.199, 23.695], [4.357, 4.079, 22.226], [2.604, 5.487, 21.741], [8.135, 1.556, 19.195], [9.378, 4.268, 18.098], [6.108, 6.742, 23.327], [6.101, 5.49, 21.741], [6.147, 5.593, 19.551], [0.552, 1.594, 19.668], [4.549, 6.826, 19.929], [4.358, 0.199, 23.698], [10.255, 6.942, 18.411], [6.108, 8.214, 21.939], [2.454, 2.35, 18.402], [9.595, 5.491, 21.742], [7.804, 2.834, 17.391], [9.544, 0.23, 19.654], [9.607, 2.966, 21.939], [2.607, 1.492, 23.326], [0.997, 8.504, 17.949], [4.357, 5.448, 23.697], [0.931, 9.533, 16.158], [7.363, 2.033, 15.602], [7.824, 6.874, 19.594], [6.117, 1.833, 18.001], [5.098, 9.724, 11.998], [5.336, 1.831, 14.678], [9.794, 1.909, 17.014], [6.019, 1.8, 12.578], [9.499, 10.496, 15.858], [3.062, 10.303, 15.842], [3.152, 1.319, 13.83], [5.213, 10.138, 14.659], [9.037, 2.948, 14.037], [9.99, 5.824, 16.232], [8.631, 10.45, 11.257], [4.06, 1.901, 16.407], [6.544, 5.849, 16.098], [3.789, 6.863, 14.052], [1.848, 1.774, 11.434], [3.643, 5.221, 15.403], [4.976, 3.49, 10.732], [3.889, 8.388, 16.417], [6.072, 9.55, 18.186]]}, "structure_after_r2SCAN": {"cell_angstrom": [10.5, 10.5, 29.0], "elements": "Si O O O O O O Si O Si O O Si O Si Si O O O O O O O Si O Si Si Si O Si O O Si O Si O O O Si Si O O O O O O Si Si O O O O O O Si Si O O O O O Si Si O O O O Si O Si O Si O Hf Hf O Hf Hf Hf O O Hf Hf O O Hf Hf O Hf O O O O O O O Hf O Hf Hf O O O Hf O O O O O O Hf O O Hf O O O Hf O O O Hf O O O Hf O Hf O O O O O O O Hf Hf O Hf Hf O O O O O Gd Dy O O Gd Gd O O Gd Dy O O Gd Gd O O O O O", "tags": "00010101010100010110011010101001110000010110100111100011001011001011111012222121222122121121212221111221221122111111122222211221112121211221211111111111111111111111", "positions_angstrom": [[4.192, 7.309, 6.367], [10.113, 2.678, 7.043], [5.676, 0.878, 5.245], [4.364, 5.422, 12.4], [7.445, 2.252, 6.751], [9.238, 6.581, 11.651], [2.158, 2.069, 6.522], [8.604, 9.843, 12.682], [2.629, 6.923, 6.14], [1.776, 1.318, 13.024], [1.363, 6.406, 8.468], [2.661, 4.919, 10.472], [7.486, 5.762, 8.702], [6.693, 7.176, 8.589], [5.198, 10.013, 6.064], [8.053, 0.377, 9.798], [8.448, 8.192, 6.501], [7.787, 5.106, 10.123], [6.158, 7.291, 14.472], [10.499, 6.681, 6.1], [5.989, 3.708, 5.378], [4.289, 1.01, 10.891], [10.505, 4.845, 10.187], [3.377, 1.341, 7.318], [10.56, 6.289, 13.954], [1.363, 6.176, 6.84], [10.232, 7.224, 12.731], [5.959, 2.256, 6.128], [1.662, 3.522, 16.257], [1.162, 3.162, 7.204], [6.44, 9.789, 7.086], [7.8, 9.113, 15.65], [1.426, 4.915, 9.445], [9.563, 8.645, 13.226], [8.837, 1.728, 7.348], [5.156, 6.067, 6.008], [8.263, 9.516, 8.904], [6.666, 4.734, 7.748], [5.213, 7.354, 9.206], [3.02, 4.42, 16.014], [4.788, 8.552, 5.461], [7.121, 9.178, 12.934], [4.918, 5.887, 9.8], [4.737, 2.256, 7.228], [6.571, 0.988, 10.125], [1.644, 3.34, 8.759], [6.424, 5.077, 6.154], [5.6, 2.011, 10.997], [1.089, 7.751, 11.954], [3.312, 8.593, 13.128], [2.75, 6.984, 18.393], [8.926, 6.031, 8.018], [8.643, 1.626, 8.956], [3.774, 10.405, 6.734], [1.991, 9.038, 12.258], [6.621, 8.858, 14.572], [4.245, 7.67, 7.965], [7.83, 5.786, 5.653], [5.2, 8.467, 10.361], [1.404, 4.589, 6.517], [3.689, 4.442, 17.518], [9.135, 5.067, 11.036], [8.938, 6.659, 6.508], [8.978, 0.225, 6.736], [0.716, 2.187, 13.804], [2.813, 1.052, 8.815], [8.907, 3.945, 12.126], [2.76, 0.803, 10.389], [1.226, 10.217, 13.098], [4.246, 4.925, 10.895], [8.857, 0.502, 13.738], [8.029, 9.513, 7.294], [4.738, 1.204, 19.523], [9.924, 1.131, 22.978], [4.676, 8.964, 21.877], [1.177, 7.525, 23.401], [6.425, 1.129, 22.978], [0.864, 2.595, 17.886], [9.924, 6.38, 22.977], [4.614, 9.226, 19.784], [2.926, 7.848, 21.584], [8.174, 8.967, 21.88], [2.925, 6.377, 22.974], [4.76, 3.92, 19.724], [1.172, 5.084, 23.343], [1.175, 3.714, 21.875], [9.789, 5.201, 19.304], [8.17, 5.087, 23.35], [2.894, 0.317, 19.378], [1.128, 9.128, 19.701], [8.176, 2.279, 23.404], [8.644, 6.69, 16.335], [6.425, 2.6, 21.589], [2.976, 9.616, 17.807], [8.176, 7.528, 23.404], [4.674, 7.525, 23.403], [8.173, 3.717, 21.878], [1.234, 4.189, 19.569], [7.969, 7.966, 17.716], [6.472, 0.108, 19.266], [9.762, 9.136, 17.685], [2.925, 2.597, 21.583], [4.673, 2.276, 23.402], [4.626, 7.954, 18.094], [8.17, -0.162, 23.353], [9.913, -0.122, 21.393], [8.115, 9.191, 19.762], [6.597, 4.023, 17.556], [1.177, 2.276, 23.402], [2.92, -0.127, 21.392], [3.177, 5.266, 19.319], [8.122, 4.056, 19.828], [6.266, 6.669, 17.537], [4.752, 2.542, 17.98], [2.344, 5.815, 15.528], [2.543, 9.736, 10.876], [8.789, 4.161, 15.467], [1.175, 8.964, 21.876], [9.924, 7.852, 21.589], [6.42, -0.123, 21.392], [1.172, -0.165, 23.345], [4.675, 3.715, 21.876], [2.921, 5.123, 21.391], [8.376, 1.219, 19.032], [9.746, 3.85, 17.831], [6.425, 6.377, 22.977], [6.419, 5.126, 21.391], [6.512, 5.286, 19.226], [0.854, 1.138, 19.311], [4.832, 6.434, 19.545], [4.675, -0.166, 23.348], [10.734, 6.479, 18.022], [6.426, 7.85, 21.589], [2.788, 2.097, 18.359], [9.912, 5.127, 21.392], [8.074, 2.509, 17.167], [9.778, -0.108, 19.32], [9.924, 2.601, 21.589], [2.925, 1.128, 22.975], [1.278, 8.231, 17.839], [4.674, 5.083, 23.347], [1.272, 8.937, 15.938], [7.278, 2.178, 15.368], [8.211, 6.511, 19.171], [6.428, 1.467, 17.745], [5.036, 9.701, 12.045], [5.254, 2.019, 14.511], [9.976, 1.438, 16.784], [6.12, 1.785, 12.492], [9.918, 10.005, 15.474], [3.349, 9.951, 15.541], [3.277, 1.121, 13.635], [5.431, 9.992, 14.497], [9.068, 2.717, 13.822], [10.491, 5.489, 15.905], [8.752, 10.436, 11.194], [4.204, 1.469, 16.326], [6.984, 5.466, 15.729], [3.936, 6.61, 14.168], [1.833, 1.667, 11.39], [4.372, 4.21, 15.077], [5.019, 3.464, 10.655], [4.173, 7.992, 16.133], [6.32, 9.194, 17.87]]}, "notes_on_the_results": {"known_limit": "Where our DFT code holds a lanthanide's 4f shell in the core, it uses pslibrary's PAW files with an added f projector. That projector was set by agreement with VASP, so a repeat in VASP isn't wholly independent. "}, "run_times": ["melt and quench of 2 cells with the learned potential PET-MAD, 64 runs (164 atoms): 1,963 to 4,196 s each on 4 vCPUs (AMD EPYC, Intel Xeon).", "r²SCAN relaxation in VASP, 128 runs (164 atoms): 984 to 3,728 s each on 16 vCPUs (AMD EPYC, Intel Xeon).", "HSE06 single point in VASP, 4 runs (164 atoms): 1,331 to 1,927 s each on 16 vCPUs (AMD EPYC, Intel Xeon)."]}